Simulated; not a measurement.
{"formula": "Ba4Bi3", "space_group": "I-43d", "property": "electric field gradients and quadrupole couplings", "method": {"name": "r²SCAN+rVV10", "program": "dft", "known_error": "In our tests on 74 crystals, 83 quadrupole couplings of various elements lay typically 10% from the measured ones, and within 25% four times in five, though small ones can be far off."}, "notes": ["The gradients are for atoms at rest. Vzz is the tensor's principal value of largest size. A coupling is the size of eQVzz/h, for the isotope's tabulated quadrupole moment Q (Stone, IAEA, INDC(NDS)-0833, 2021, and for Bi arXiv:2503.19488). The gradients are calculated with harder PAW data than usual, which can change the gradients at elements other than Bi by about a tenth.", "Spin–orbit coupling is left out, which can move the gradients at and beside Bi. In our tests it moved some heavy elements' by next to nothing, and Bi's in Bi₂Se₃ by over half.", "The remaining notes are on the crystal's structure and ground state.", "A real form can lie above another if it is made at high pressure or temperature. DFT can also misrank two forms, as r²SCAN puts rutile above anatase, and hcp Co above bcc."], "caution": "Some of these results are doubtful; see the notes after them.", "values": {"sites": {"Ba": {"Vzz_1e21_V_per_m2": -5.17, "asymmetry": 0.0, "isotope": "137Ba", "quadrupole_coupling_size_MHz": 29.5, "highest_NQR_line_MHz": 14.7}, "Bi": {"Vzz_1e21_V_per_m2": 5.66, "asymmetry": 0.0, "Vzz_axis": "along ⟨100⟩", "isotope": "209Bi", "quadrupole_coupling_size_MHz": 57.7, "highest_NQR_line_MHz": 9.62}}}, "structure": {"cell": {"a": 10.593}, "sites": [["Ba", "16c", 0.0734, 0.0734, 0.0734], ["Bi", "12a", 0.375, 0, 0.25]], "relaxed_in": "r²SCAN+rVV10", "starting_structure": "a measured one from the Crystallography Open Database"}, "ground_state": {"method": "r²SCAN+rVV10", "program": "dft", "energy_above_hull_meV_per_atom": 22, "magnetic_order": "none"}, "notes_on_the_results": {"notes": ["Among the atoms of Bi, Vzz lies along 3 different directions.", "By Löwdin's projections, Bi's p orbital along the axis of Vzz holds 1.28 electrons, and the two across it 1.28 each on average. These counts move charge from anions to cations, so they compare only between sites with like neighbours, and to about 0.03 electron. In our tests an imbalance of under 0.2 electron followed the gradient poorly.", "At Ba, a coarser mesh of k-points may change the gradient by up to a quarter, or by 0.04 × 10²¹ V/m² where it is small.", "The remaining notes are on the crystal's structure and ground state.", "The crystal lies 22 meV per atom above another structure of this formula, one built by analogy with a form of Ba₄P₃, in space group Pbam.", "Spin–orbit coupling takes the ground state's density of states at the Fermi level from 1.05 to 0.56 per eV per atom. So large a change may come from a sharp peak, and is then unreliable."]}, "run_times": {"this_property": ["r²SCAN+rVV10 single point with electric field gradients, 2 runs (14 atoms, 800 eV cutoff): 39 s (6×6×6 k-mesh) and 40 s (7×7×7 k-mesh) on 16 vCPUs (AMD EPYC).", "r²SCAN+rVV10 single point (14 atoms, 6×6×6 k-mesh): 21 s on 16 vCPUs (AMD EPYC).", "Together these used 27 vCPU-minutes."]}}